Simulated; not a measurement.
{"formula": "LaPd2SnP", "space_group": "P4/nmm", "property": "optical response and colour of a metal", "method": {"name": "r²SCAN", "program": "dft", "known_error": "In our tests on 21 metals, its reflectance near 633 nm missed the measured one by 4 percentage points in the median, but by 19 to 28 in copper, TiN and AuAl₂, and in an earlier test by 38 in VN."}, "notes": ["The spectrum is that of independent particles, without local fields or spin–orbit coupling. The free electrons' damping isn't calculated, but taken as 0.1 eV. The transitions between bands are smeared by 0.1 eV, and their lifetimes, which would smooth peaks and dips, are left out.", "A reflectance is a flat surface's at normal incidence, and the colour is that of its mirror reflection in daylight. They and ε are means over polarisations. The film is free-standing and has that mean ε, and the sunlight is AM1.5G. The sphere is far smaller than the wavelength, and a value for a range is a mean over photon energy.", "r²SCAN misplaces the f levels of La, so the transitions from or to them are unreliable.", "The lowest plasmon is taken as the first energy at which ε₁ rises through zero with an ε₂ under 2, or under 5 if that zero is sharp. The strongest peak of energy loss can lie far higher. Over 8 eV ε₁ often grazes zero, so the plasmon can be many eV wide, and another zero could have counted. Its energy hasn't been tested against measurement."], "values": {"unscreened_plasma_energy_of_free_electrons_eV": 3.94, "least_unscreened_plasma_energy_over_polarisations_eV": 3.43, "polarisation_of_plasmon_and_onset": "across c", "lowest_plasmon_eV": 13.69, "interband_onset_eV": null, "reflectance_percent": {"450 nm": 41, "550 nm": 47, "633 nm": 44, "650 nm": 44}, "permittivity_at_633_nm": {"ε1": 3.5, "ε2": 14}, "interband_ε2": {"0.5 eV": 48, "0.75 eV": 36, "1 eV": 23, "1.25 eV": 18, "1.5 eV": 15, "2 eV": 14, "3 eV": 11, "5 eV": 7.1}, "colour_CIELAB": {"L*": 74, "a*": -3, "b*": 5, "C*": 6}, "sunlight_absorbed_by_an_opaque_piece_percent": 48, "daylight_through_a_10_nm_film_percent": 31, "width_of_hyperbolic_range_eV": 0.0, "absorption_of_a_small_sphere_in_water_um2_per_um3": {"400 to 700 nm": 17, "700 to 1350 nm": 8.1}, "mean_interband_ε2_from_800_to_2500_nm": 27}, "structure": {"origin_choice": 2, "cell": {"a": 4.287, "c": 10.894}, "sites": [["La", "2c", 0.25, 0.25, 0.2194], ["Pd", "2a", 0.75, 0.25, 0], ["Pd", "2c", 0.25, 0.25, 0.6575], ["Sn", "2b", 0.75, 0.25, 0.5], ["P", "2c", 0.25, 0.25, 0.8752]], "relaxed_in": "r²SCAN", "starting_structure": "a calculated one from the Open Quantum Materials Database"}, "ground_state": {"method": "r²SCAN", "program": "dft", "energy_above_hull_meV_per_atom": 60, "magnetic_order": "none"}, "notes_on_the_results": {"notes": ["The free electrons' plasma energy is 3.94 eV (4.2 across c and 3.4 along c). The plasmon is given for light polarised across c, where the crystal conducts best. That polarisation's ε₁ first rises through zero at 1.37 eV, but with an ε₂ of 18 that is too damped to count as a plasmon. The lowest zero that is sharp, or has little loss, is the plasmon at 13.69 eV.", "For light polarised across c, the ε₂ of the transitions between bands is already over 1 at 0.3 eV, the lowest energy that is looked at, so no onset is given. A clear window, in which it stays under 1 just above the plasmon, is looked for only where the plasmon lies under 5 eV.", "At 633 nm, by axis, ε is 2.4 + 16i across c and 5.6 + 10i along c. Depending on the polarisation, it reflects 47% across c and 37% along c, a contrast of 11 points by the unrounded values.", "The absorption of a small sphere of it in water has no strong, clear peak between 0.5 and 5 eV, but rises to 57 μm² per μm³ by 5 eV. The sphere's plasmon needs ε₁ near −3.5 and a small ε₂.", "From 4.47 eV to 5.87 eV, ε₁ is negative for one polarisation and positive for another, and that is the widest of several such stretches. But to count as hyperbolic it has to be larger in size than ε₂ in both, and no such range is 0.05 eV wide. Within that stretch it comes nearest at 5.47 eV, where ε is 1.7 + 7.5i across c and −1.6 + 7.1i along c."]}, "run_times": {"this_property": ["r²SCAN single point with independent-particle optics (10 atoms, 294 k-points, 147-point k-mesh for the optics, 170 bands, k·p interpolation between the k-points): 96 s on 4 vCPUs (AMD EPYC)."]}}